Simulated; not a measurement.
{"formula": "SrSnO3", "space_group": "P2_1/m", "property": "orbital make-up of the electronic states", "method": {"name": "r²SCAN, with Löwdin's projections of the states", "program": "our DFT code", "known_error": "In our tests on 61 crystals, our DFT code and VASP agreed within 0.05 eV on a centre and 1 point on a share nine times in ten, but another choice of orbitals often changes a share by 10 to 60% of itself, and typically moves a centre by 0.1 eV, or by 0.3 for an early metal's d and 0.7 for a metal's p."}, "notes": ["Our DFT code projects the states on free atoms' orbitals, made orthogonal by Löwdin's method, and our own script averages over energy, so counts and shares are approximate.", "A shell's centre is the mean energy of the middle 80% of its filled states, over all its element's atoms, and its marks are the means around their 10% and 90% points. Its count includes its share of the bonds, so a formally empty shell has one too.", "What a shell has below the lowest energy that is counted, as in the 2s bands of N, O and F, is left out, so its count can be short.", "Energies are from the valence-band top, and states are counted down to −12 eV, or −17 for Sn 5s. A shell may have gaps between its marks, so its centre is a mean and needn't be a level. Weight in a distant band can pull a mark far out, and the centre too.", "The shares of the highest filled and the lowest empty state are means over any states that are degenerate with them. Those within 0.3 eV can differ, since a flatter band nearby can outweigh that state.", "The empty d shell of Sr is projected on for the shares, and not for the counts.", "The d shell of Sr is wide enough to take in part of the neighbours' states, so its weight in the filled states can be too high.", "These states are calculated without spin–orbit coupling, which would split Sn 5p.", "The remaining notes are on the crystal's structure and ground state.", "The gap in r²SCAN is typically 20 to 30% too narrow, by our tests."], "caution": "Some of these results are doubtful; see the notes after them.", "values": {"filled_shells": {"Sn 5s": {"electrons_per_atom": 0.8, "centre_eV": -6.1, "lower_mark_eV": -13.4, "upper_mark_eV": -3.4}, "Sn 5p": {"electrons_per_atom": 0.9, "centre_eV": -2.84, "lower_mark_eV": -4.6, "upper_mark_eV": -1.3}, "O 2p": {"electrons_per_atom": 5.1, "centre_eV": -1.39, "lower_mark_eV": -4.2, "upper_mark_eV": -0.3}}, "shares_within_0.3_eV_of_the_valence_band_top_percent": {"O 2p": 95, "Sr 4d": 2, "the rest": 3}, "shares_within_0.3_eV_of_the_conduction_band_bottom_percent": {"O 2p": 23, "Sn 5s": 22, "Sn 5p": 4, "the rest": 50}, "shares_of_the_highest_filled_state_percent": {"O 2p": 97, "Sr 4d": 1, "the rest": 2}, "shares_of_the_lowest_empty_state_percent": {"Sn 5s": 22, "O 2p": 20, "Sn 5p": 3, "the rest": 55}}, "structure": {"cell": {"a": 6.241, "b": 4.105, "c": 6.82, "beta": 107.34}, "sites": [["Sr", "2e", 0.0071, 0.25, 0.2433], ["Sn", "2e", 0.4957, 0.25, 0.6865], ["O", "2e", 0.1807, 0.25, 0.6664], ["O", "2e", 0.4782, 0.25, 0.3768], ["O", "2e", 0.7948, 0.25, 0.8775]], "relaxed_in": "r²SCAN", "starting_structure": "a calculated one from the Open Quantum Materials Database"}, "ground_state": {"method": "r²SCAN", "program": "our DFT code", "energy_above_hull_meV_per_atom": 153, "magnetic_order": "none"}, "notes_on_the_results": {"notes": ["The rest of the states lies in shells that aren't named, such as most elements' outer s, or in no orbital, as between the atoms. At the conduction-band bottom it is so large that the named shells are a poor description. Most metals' empty p shells aren't projected on, so their neighbours' counts and shares take in part of that weight.", "The remaining notes are on the crystal's structure and ground state.", "The crystal lies 153 meV per atom above another structure of this formula, a measured one (COD 9014162) in space group Pnma."]}, "run_times": {"this_property": ["Our DFT code, r²SCAN single point with density of states, 2 runs (10 atoms, 120 k-points, 1,260-point k-mesh for the density of states): 11 to 27 s each on 16 vCPUs.", "Of these, the runs added for the analysis of the shells (methods run: r²SCAN) used 7.2 vCPU-minutes.", "Of these, the runs added for the analysis of the band edges (methods run: r²SCAN) used 2.9 vCPU-minutes.", "A calculation may also rest on runs that weren't added for it."]}}